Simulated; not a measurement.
{"formula": "V12AlSn2Sb", "space_group": "Pmmm", "property": "electric field gradients and quadrupole couplings", "method": {"name": "r²SCAN", "program": "dft", "known_error": "In our tests on 74 crystals, none a known magnet or with a U, 83 quadrupole couplings lay typically 10% from the measured ones, but small ones can be far off, and in four salts with nearly degenerate d orbitals Fe's Mössbauer splittings were mostly 1.6 to 3 times too large."}, "notes": ["The gradients are for atoms at rest. Vzz is the tensor's principal value of largest size. A coupling is the size of eQVzz/h, for the isotope's tabulated quadrupole moment Q (Stone, IAEA, INDC(NDS)-0833, 2021). A site's number counts its element's sites in the structure's order.", "Spin–orbit coupling is left out, which can move the gradients at and beside Sn and Sb. In our tests it moved some heavy elements' by next to nothing, and Bi's in Bi₂Se₃ by over half.", "The gradients are those of the magnetic state, whose order, uneven filling of the orbitals or slight distortion can give a site a gradient or an asymmetry that the structure's symmetry forbids. Where it makes a site's atoms differ, the largest is given. An NQR line leaves out the hyperfine field of that order, which would split it."], "caution": "Some of these results are doubtful; see the notes after them.", "values": {"sites": {"V1": {"Vzz_1e21_V_per_m2": 1.33, "asymmetry": 0.88, "isotope": "51V", "quadrupole_coupling_size_MHz": 1.67, "highest_NQR_line_MHz": 0.328}, "V2": {"Vzz_1e21_V_per_m2": -1.09, "asymmetry": 0.75, "isotope": "51V", "quadrupole_coupling_size_MHz": 1.37, "highest_NQR_line_MHz": 0.275}, "V3": {"Vzz_1e21_V_per_m2": -2.44, "asymmetry": 0.24, "isotope": "51V", "quadrupole_coupling_size_MHz": 3.07, "highest_NQR_line_MHz": 0.653}, "V4": {"Vzz_1e21_V_per_m2": -1.21, "asymmetry": 0.59, "isotope": "51V", "quadrupole_coupling_size_MHz": 1.52, "highest_NQR_line_MHz": 0.313}, "V5": {"Vzz_1e21_V_per_m2": -1.09, "asymmetry": 0.89, "isotope": "51V", "quadrupole_coupling_size_MHz": 1.37, "highest_NQR_line_MHz": 0.268}, "Al": {"Vzz_1e21_V_per_m2": -0.68, "asymmetry": 0.41, "isotope": "27Al", "quadrupole_coupling_size_MHz": 2.43, "highest_NQR_line_MHz": 0.706}, "Sn": {"Vzz_1e21_V_per_m2": 0.55, "asymmetry": 0.32}, "Sb": {"Vzz_1e21_V_per_m2": 2.39, "asymmetry": 0.28, "Vzz_axis": "at 75° to its shortest bond (to V)", "isotope": "121Sb", "quadrupole_coupling_size_MHz": 31.4, "highest_NQR_line_MHz": 9.27}}}, "structure": {"cell": {"a": 4.906, "b": 4.934, "c": 9.764}, "sites": [["V", "2i", 0.2676, 0, 0], ["V", "2j", 0.2528, 0, 0.5], ["V", "2r", 0, 0.5, 0.1205], ["V", "2r", 0, 0.5, 0.3727], ["V", "4v", 0.5, 0.2556, 0.243], ["Al", "1f", 0.5, 0.5, 0], ["Sn", "2q", 0, 0, 0.2491], ["Sb", "1h", 0.5, 0.5, 0.5]], "relaxed_in": "r²SCAN", "starting_structure": "a calculated one, made by putting other elements into a structure from the Materials Project or the Crystallography Open Database and relaxing it with the learned potential PET-OMat"}, "ground_state": {"method": "r²SCAN", "program": "dft", "energy_above_hull_meV_per_atom": 49, "magnetic_order": "antiferromagnetic"}, "notes_on_the_results": {"notes": ["By Löwdin's projections, Sb's p orbital along the axis of Vzz holds 1.26 electrons, and the two across it 1.27 each on average. These counts move charge from anions to cations, so they compare only between sites with like neighbours, and to about 0.03 electron. In our tests an imbalance of under 0.2 electron followed the gradient poorly.", "At V1, V2, V3, V4, V5, Al and Sn, a coarser mesh of k-points may change the gradient by up to a quarter, or by 0.04 × 10²¹ V/m² where it is small.", "Where the asymmetry is near 1, Vzz's sign and axis say little.", "The remaining notes are on the crystal's structure and ground state.", "DFT often gives a metal weak moments that the real one lacks, so this one's may not be real.", "In its magnetic order, a distortion strains the crystal by up to 0.4% and shifts atoms by up to 0.05 Å, which is averaged out in the structure that is given."]}, "run_times": {"this_property": ["r²SCAN single point with electric field gradients, 2 runs (16 atoms, spin-polarised): 3.8 min (360 k-points) and 8.4 min (800 k-points) on 16 vCPUs (AMD EPYC).", "r²SCAN single point (16 atoms, 392 k-points, spin-polarised): 5.0 min on 16 vCPUs (AMD EPYC).", "Together these used 4.6 vCPU-hours."]}}